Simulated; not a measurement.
{"film": "amorphous In–Ga–Zn oxide (In:Ga:Zn = 3:2:1)", "defect": "none", "method": "Plane-wave PAW DFT in VASP 6.6.1, with the potentials In_d, Ga_d_GW, Zn, O and H, at 450 eV, in a periodic amorphous cell of about 72 metal atoms, made self-consistent at the one k-point (¼, ¼, ¼). Each run begins with a rough one in PBEsol, which in a charged cell gives a BRMIX warning, as it starts from neutral atoms. Every run is a single point at a structure that r²SCAN relaxed in our DFT code, in a cell that a learned potential had quenched. r²SCAN and LAK are meta-GGAs, and HSE06 is a screened hybrid. A shift is a core electron's binding energy, as XPS sees it, less its element's mean in the perfect cell. An initial-state shift has no hole, and is that of the depth of r²SCAN's 1s level, for the metals too. A shift with the hole comes from the cost in total energy of taking an electron from one atom's O 1s, In 3d, Ga 2p or Zn 2p shell and out of the cell, while the valence electrons relax, without spin, and the atoms and the other core electrons are held. That cost less the 1s level's depth is set against its mean over eight O, or two atoms of that metal, drawn at random from the perfect cell, and the difference is added to the initial-state shift. So a cell's drawn atoms of one element have the same mean shift in every method, and the methods' agreement on the metals is partly by construction. The crystals were relaxed in r²SCAN in VASP, and then run likewise. In, Ga and Zn count as bonded to O within 2.65, 2.35 and 2.5 Å, and to H within 2.45, 2.2 and 2.25, and H to O within 1.3.", "film's_making": "The film is modelled by 8 cubic, periodic and stoichiometric cells of 174 atoms, with no surface and no hydrogen of their own. A learned potential cooled each from a melt, at 10 K/ps from 1,900 to 700 K, at no pressure. r²SCAN relaxed the cells to zero pressure, though a cube keeps a shear stress of about 1 GPa, and aged them: it put a vacancy (neutral, and +2) or a proton at each O, or a hydride beside each metal atom, relaxed, undid that and relaxed again, and kept any form that was over 0.04 eV lower with no O–O or metal–metal bond. A wider search can still find lower ones. A sputtered or ALD film isn't made so, and its structure may differ.", "known_errors": "An initial-state shift can have the wrong sign beside a defect: in our first 450 or so defects, r²SCAN's hole added 0.4 to 1.0 eV at a hydroxyl, and took 0.3 to 1.0 eV from a metal with trapped electrons, 0.2 ± 0.1 from a hydride's metal and 0.1 ± 0.2 from an O beside a vacancy. Beside a charged defect that was alone, with no free carriers, the shifts would be roughly 0.2 eV higher for each positive charge and lower for each negative one, which can be 100% of them, and that isn't added. The few drawn atoms leave the zero of the shifts with a hole unsure by about 0.04 eV, or 8% of a shift of 0.5 eV. In five defects' cells, a cutoff of 600 eV or four k-points moved r²SCAN's shifts by at most 0.01 eV, or 2% of their mean size. Between gases, such shifts were within about 5% of those of PySCF with all electrons, though each metal had only two or three gases. No larger cell was tried, and no second code has repeated a film.", "lab_check": "Against hydroxyls' measured O 1s shifts in eight crystalline hydroxides and oxyhydroxides, r²SCAN's were 14% (0.16 eV) off on average, mostly too small, which passes our bar of 25%. LAK's and HSE06's were 12% off. In amorphous InGaZnO₄, ZnGa₂O₄ and ZnAl₂O₄, seven separations of O 1s from a metal's line, less the same in that metal's own oxide, were 92% (0.23 eV) off in r²SCAN, which misses that bar, though the sources themselves scatter by 0.1 to 0.3 eV. The shifts of metal–metal bonds in GaSe and InSe had the right sign and were 33% too small, but are too few for a test. No shift at a vacancy or a hydride was checked.", "series": "XPS shifts: perfect cells of amorphous In–Ga–Zn oxide (In:Ga:Zn = 3:2:1)", "cell": {"name": "cell 4", "atoms": "In36 Ga24 Zn12 O102", "side_Å": 13.03, "film's_density_g/cm³": 6.15}, "atoms": [{"line": "In 3d of atom 15", "neighbours": "O at 2.10, 2.11, 2.22, 2.35, 2.40, 2.45 and 2.62 Å; nearest metal Ga at 3.13 Å", "initial-state_shift_in_r²SCAN_eV": 0.26, "shift_with_the_hole_eV": {"r²SCAN": 0.21, "LAK": 0.24, "HSE06": 0.21}}, {"line": "In 3d of atom 32", "neighbours": "O at 2.09, 2.12, 2.15, 2.24, 2.28 and 2.30 Å; nearest metal Ga at 3.01 Å", "initial-state_shift_in_r²SCAN_eV": -0.19, "shift_with_the_hole_eV": {"r²SCAN": -0.14, "LAK": -0.17, "HSE06": -0.14}}, {"line": "Ga 2p of atom 48", "neighbours": "O at 1.84, 1.85, 1.85 and 1.86 Å; nearest metal Ga at 2.98 Å", "initial-state_shift_in_r²SCAN_eV": -0.22, "shift_with_the_hole_eV": {"r²SCAN": -0.21, "LAK": -0.21, "HSE06": -0.2}}, {"line": "Ga 2p of atom 56", "neighbours": "O at 1.81, 1.82, 1.85 and 1.88 Å; nearest metal Ga at 2.93 Å", "initial-state_shift_in_r²SCAN_eV": -0.02, "shift_with_the_hole_eV": {"r²SCAN": -0.04, "LAK": -0.03, "HSE06": -0.04}}, {"line": "Zn 2p of atom 69", "neighbours": "O at 1.97, 2.02, 2.05, 2.14 and 2.16 Å; nearest metal In at 2.84 Å", "initial-state_shift_in_r²SCAN_eV": -0.04, "shift_with_the_hole_eV": {"r²SCAN": -0.03, "LAK": -0.02, "HSE06": -0.04}}, {"line": "Zn 2p of atom 71", "neighbours": "O at 1.93, 1.99, 2.01 and 2.06 Å; nearest metal Ga at 2.86 Å", "initial-state_shift_in_r²SCAN_eV": 0.15, "shift_with_the_hole_eV": {"r²SCAN": 0.13, "LAK": 0.12, "HSE06": 0.15}}, {"line": "O 1s of atom 78", "neighbours_(and_how_many_O_each_metal_has)": "Ga at 1.88 Å (5 O), Zn at 1.98 Å (4 O), In at 2.12 Å (6 O), Ga at 2.22 Å (5 O)", "initial-state_shift_in_r²SCAN_eV": -0.09, "shift_with_the_hole_eV": {"r²SCAN": -0.02, "LAK": -0.03, "HSE06": -0.02}}, {"line": "O 1s of atom 79", "neighbours_(and_how_many_O_each_metal_has)": "Ga at 1.90 Å (4 O), Ga at 1.93 Å (4 O), Ga at 2.21 Å (5 O), In at 2.22 Å (6 O)", "initial-state_shift_in_r²SCAN_eV": 0.58, "shift_with_the_hole_eV": {"r²SCAN": 0.66, "LAK": 0.67, "HSE06": 0.68}}, {"line": "O 1s of atom 80", "neighbours_(and_how_many_O_each_metal_has)": "Ga at 1.82 Å (4 O), In at 2.09 Å (6 O), In at 2.14 Å (6 O)", "initial-state_shift_in_r²SCAN_eV": -0.63, "shift_with_the_hole_eV": {"r²SCAN": -0.53, "LAK": -0.54, "HSE06": -0.55}}, {"line": "O 1s of atom 85", "neighbours_(and_how_many_O_each_metal_has)": "Zn at 1.92 Å (5 O), In at 2.14 Å (5 O), In at 2.28 Å (6 O), In at 2.44 Å (5 O)", "initial-state_shift_in_r²SCAN_eV": -0.19, "shift_with_the_hole_eV": {"r²SCAN": -0.37, "LAK": -0.37, "HSE06": -0.37}}, {"line": "O 1s of atom 103", "neighbours_(and_how_many_O_each_metal_has)": "Ga at 1.88 Å (4 O), Ga at 2.02 Å (5 O), In at 2.29 Å (5 O), In at 2.39 Å (6 O)", "initial-state_shift_in_r²SCAN_eV": 0.45, "shift_with_the_hole_eV": {"r²SCAN": 0.34, "LAK": 0.36, "HSE06": 0.35}}, {"line": "O 1s of atom 132", "neighbours_(and_how_many_O_each_metal_has)": "Ga at 1.84 Å (5 O), In at 2.03 Å (5 O), In at 2.15 Å (6 O)", "initial-state_shift_in_r²SCAN_eV": -0.31, "shift_with_the_hole_eV": {"r²SCAN": -0.15, "LAK": -0.14, "HSE06": -0.14}}, {"line": "O 1s of atom 148", "neighbours_(and_how_many_O_each_metal_has)": "In at 2.13 Å (5 O), In at 2.16 Å (6 O), In at 2.21 Å (6 O), In at 2.35 Å (5 O)", "initial-state_shift_in_r²SCAN_eV": -0.06, "shift_with_the_hole_eV": {"r²SCAN": -0.31, "LAK": -0.31, "HSE06": -0.29}}, {"line": "O 1s of atom 156", "neighbours_(and_how_many_O_each_metal_has)": "Ga at 1.82 Å (5 O), Zn at 1.91 Å (4 O), Zn at 1.93 Å (5 O)", "initial-state_shift_in_r²SCAN_eV": -0.23, "shift_with_the_hole_eV": {"r²SCAN": -0.1, "LAK": -0.12, "HSE06": -0.13}}], "initial-state_shifts_of_all_its_atoms_in_r²SCAN_eV": {"In": {"atoms": 36, "standard_deviation": 0.32, "least": -0.68, "most": 0.83, "mean_by_neighbours,_where_three_or_more_have_them": {"the 14 with 5 O": 0.11, "the 20 with 6 O": -0.1}}, "Ga": {"atoms": 24, "standard_deviation": 0.22, "least": -0.53, "most": 0.48, "mean_by_neighbours,_where_three_or_more_have_them": {"the 14 with 4 O": -0.04, "the 10 with 5 O": 0.05}}, "Zn": {"atoms": 12, "standard_deviation": 0.12, "least": -0.19, "most": 0.2, "mean_by_neighbours,_where_three_or_more_have_them": {"the 7 with 4 O": 0.0, "the 5 with 5 O": -0.01}}, "O": {"atoms": 102, "standard_deviation": 0.35, "least": -1.16, "most": 0.91, "mean_by_neighbours,_where_three_or_more_have_them": {"the 13 with In2Ga": -0.22, "the 6 with In2Ga2": 0.26, "the 7 with In2GaZn": 0.18, "the 3 with In2Zn": -0.24, "the 7 with In3": -0.52, "the 16 with In3Ga": 0.2, "the 9 with In3Zn": -0.08, "the 4 with In4": 0.13, "the 11 with InGa2": 0.06, "the 5 with InGa2Zn": 0.28, "the 7 with InGaZn": -0.27, "the 4 with InGaZn2": 0.11}}}, "mean_binding_energy_of_O_1s_less_a_metal_line's,_less_the_same_in_its_crystalline_oxide_eV": {"In 3d, against In₂O₃": {"r²SCAN": 0.11, "LAK": 0.1, "HSE06": 0.09}, "Ga 2p, against β-Ga₂O₃": {"r²SCAN": -0.41, "LAK": -0.39, "HSE06": -0.41}, "Zn 2p, against ZnO": {"r²SCAN": -0.38, "LAK": -0.39, "HSE06": -0.34}}, "mean_seconds_for_one_hole_on_16_vCPUs,_with_the_last_two_starting_from_r²SCAN's_orbitals": {"the start in PBEsol": 254, "r²SCAN": 399, "LAK": 544, "HSE06": 2872}, "run_times": ["r²SCAN ground state, with core levels and field gradients, in VASP (174 atoms): 548 s on 16 vCPUs (AMD EPYC).", "single points with a core hole in r²SCAN, then LAK, then HSE06, in VASP, 14 runs (174 atoms): 2,795 to 6,811 s each on 16 vCPUs (AMD EPYC, Intel Xeon).", "LAK ground state, with core levels and field gradients, in VASP (174 atoms): 793 s on 16 vCPUs (AMD EPYC).", "HSE06 ground state, with core levels and field gradients, in VASP (174 atoms): 3,975 s on 16 vCPUs (AMD EPYC)."]}